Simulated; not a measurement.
{"series": "Core levels of the products of the adsorption of the hydrides of Ge, As, Se and Br on bare Rh(111)", "what_changes": "the element", "about": "These values are gathered from the members' own records, and the series may have further members that aren't given here. A pair of members is compared in the methods that have both. The methods disagree on it if two put it in opposite orders, each by more than any stated margin, and it's otherwise too close to tell if one is within that margin. Signs are counted likewise. A percentage is null where the mean size is within the margin. Agreement between methods doesn't show that they're right.", "quantities": [{"quantity": "shift of the named atom's line from the free molecule's, in eV", "methods_and_checks": ["Plane-wave PAW DFT in VASP 6.6.1, as the difference of total energies with and without a core hole, corrected on a surface for the hole's periodic images. Each functional takes the same structure, which r²SCAN+rVV10 in our DFT code relaxed, mostly from a learned potential's proposal. Each element's binding energies are tied to one measured line, so the functionals' agreement on their size shows little, and it's their changes between members that test them. The runs have a frozen core, and on our test molecules r²SCAN's 2p shifts of Al, Si, P and S were on average 6 to 7% larger than all-electron PySCF's, by up to 0.6 eV, and some metals' were off by as large a share or more. A small shift whose initial- and final-state parts nearly cancel can be off by a larger one. A member with unlike atoms of an element gives the sort that its note names. Unless the quantity names an element, that atom can be of another element from one member to the next, as the one that binds comes first. Outside metals each face has its own zero, its vacuum level, so a change of binding energy between faces includes that of their potentials, and spectra wouldn't show it as it stands. Members can differ in their site and coverage, and their own records have the known errors."], "members": [{"member": "GeH4", "note": "3d5/2 of Ge in GeH, bonded to H, and to 3 Rh of the surface; counted from free GeH4's Ge bonded to 4 H; its sort is unchecked against measurements", "r²SCAN": -2.85, "RPBE": -2.86, "PBEsol": -2.54}, {"member": "AsH3", "note": "3d5/2 of As, bonded to 3 Rh of the surface; counted from free AsH3's As bonded to 3 H; its sort is unchecked against measurements", "r²SCAN": -3.35, "RPBE": -3.35, "PBEsol": -2.97}, {"member": "H2Se", "note": "3d5/2 of Se, bonded to 3 Rh of the surface; counted from free H2Se's Se bonded to 2 H; its sort is unchecked against measurements", "r²SCAN": -3.31, "RPBE": -3.31, "PBEsol": -2.95}, {"member": "HBr", "note": "3d5/2 of Br, bonded to 3 Rh of the surface; counted from free HBr's Br bonded to H", "r²SCAN": -3.14, "RPBE": -3.19, "PBEsol": -2.88}], "agreement": {"margin": 0.1, "all methods": {"on_each_member's_sign": {"agree": 4, "disagree": 0}, "on_each_pair's_order": {"agree": 3, "disagree": 0, "too_close_to_tell": 3}}, "RPBE against r²SCAN": {"on_each_member's_sign": {"agree": 4, "disagree": 0}, "on_each_pair's_order": {"agree": 5, "disagree": 0, "too_close_to_tell": 1}, "mean_difference": -0.015, "mean_absolute_difference_as_percent_of_the_mean_size": 0.5, "mean_absolute_difference_in_changes_between_members_as_percent_of_their_mean_size": 9.6}, "PBEsol against r²SCAN": {"on_each_member's_sign": {"agree": 4, "disagree": 0}, "on_each_pair's_order": {"agree": 3, "disagree": 0, "too_close_to_tell": 3}, "mean_difference": 0.328, "mean_absolute_difference_as_percent_of_the_mean_size": 10.4, "mean_absolute_difference_in_changes_between_members_as_percent_of_their_mean_size": 24.6}}}, {"quantity": "shift from the substrate's own line, of a surface atom that the species has changed, in eV", "methods_and_checks": ["Plane-wave PAW DFT in VASP 6.6.1, as the difference of total energies with and without a core hole, corrected on a surface for the hole's periodic images. Each functional takes the same structure, which r²SCAN+rVV10 in our DFT code relaxed, mostly from a learned potential's proposal. Each element's binding energies are tied to one measured line, so the functionals' agreement on their size shows little, and it's their changes between members that test them. The runs have a frozen core, and on our test molecules r²SCAN's 2p shifts of Al, Si, P and S were on average 6 to 7% larger than all-electron PySCF's, by up to 0.6 eV, and some metals' were off by as large a share or more. A small shift whose initial- and final-state parts nearly cancel can be off by a larger one. A member with unlike atoms of an element gives the sort that its note names. Unless the quantity names an element, that atom can be of another element from one member to the next, as the one that binds comes first. Outside metals each face has its own zero, its vacuum level, so a change of binding energy between faces includes that of their potentials, and spectra wouldn't show it as it stands. Members can differ in their site and coverage, and their own records have the known errors."], "members": [{"member": "GeH4", "note": "3d5/2 of surface Rh bonded to H and 9 Rh, and to Ge of the species; its sort is unchecked against measurements", "r²SCAN": -0.18, "RPBE": -0.21, "PBEsol": -0.24}, {"member": "AsH3", "note": "3d5/2 of surface Rh bonded to H and 9 Rh, and to As of the species; its sort is unchecked against measurements", "r²SCAN": -0.15, "RPBE": -0.17, "PBEsol": -0.2}, {"member": "H2Se", "note": "3d5/2 of surface Rh bonded to 9 Rh, and to Se of the species; its sort is unchecked against measurements", "r²SCAN": -0.13, "RPBE": -0.15, "PBEsol": -0.16}, {"member": "HBr", "note": "3d5/2 of surface Rh bonded to 9 Rh, and to Br of the species", "r²SCAN": -0.34, "RPBE": -0.34, "PBEsol": -0.34}], "agreement": {"margin": 0.1, "all methods": {"on_each_member's_sign": {"agree": 4, "disagree": 0}, "on_each_pair's_order": {"agree": 2, "disagree": 0, "too_close_to_tell": 4}}, "RPBE against r²SCAN": {"on_each_member's_sign": {"agree": 4, "disagree": 0}, "on_each_pair's_order": {"agree": 3, "disagree": 0, "too_close_to_tell": 3}, "mean_difference": -0.0175, "mean_absolute_difference_as_percent_of_the_mean_size": 8.8, "mean_absolute_difference_in_changes_between_members_as_percent_of_their_mean_size": 13.6}, "PBEsol against r²SCAN": {"on_each_member's_sign": {"agree": 4, "disagree": 0}, "on_each_pair's_order": {"agree": 2, "disagree": 0, "too_close_to_tell": 4}, "mean_difference": -0.035, "mean_absolute_difference_as_percent_of_the_mean_size": 17.5, "mean_absolute_difference_in_changes_between_members_as_percent_of_their_mean_size": 30.3}}}]}